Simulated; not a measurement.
{"formula": "PbS", "space_group": "Fm-3m", "property": "the optical frequencies, with the atoms that move in each", "method": {"name": "lattice dynamics at Γ, starting from the crystal as relaxed in AM05", "program": "VASP 6.6.1", "run_in": "AM05", "as_run": ["VASP calculated the vibrations at Γ from displacements in AM05, for the relaxed crystal."], "in_general": "The harmonic frequencies at the zone centre of the primitive cell are calculated in the ground state's own method and magnetic order, for a metal or an insulator. They leave out the longitudinal shift, anharmonicity and the rest of the zone, so they can't show that a crystal is stable. Against 15 or more crystals' measurements, r²SCAN's and HSE06's highest frequency was typically 2 or 3% off, more if soft. Our DFT code gives the force constants, or VASP the forces on displaced atoms, from which our own scripts take them. The scripts impose the crystal's symmetry and the acoustic sum rule, and find the modes."}, "notes": ["VASP calculated the vibrations at Γ from displacements in AM05, for the relaxed crystal."], "structure": {"cell": {"a": 5.916}, "sites": [["Pb", "4a", 0, 0, 0], ["S", "4b", 0.5, 0.5, 0.5]], "relaxed_in": "AM05", "starting_structure": "a measured one from the Crystallography Open Database"}, "values": {"lowest_optical_vibration_at_Γ_in_cm⁻¹": 59, "highest_vibration_at_Γ_without_the_longitudinal_shift_in_cm⁻¹": 59}, "notes_on_the_results": {"notes": ["Optical vibrations at Γ in cm⁻¹: 59 (×3). Its kinetic energy is 87% S and 13% Pb. In a polar crystal these are the transverse frequencies.", "Each element's frequency in cm⁻¹, if one of its atoms moved in every primitive cell, all in step, with the other atoms held, as a root mean square over sites and directions: Pb 22 and S 55. The root mean square of all the frequencies at Γ, with the three acoustic ones as zero, is 42 cm⁻¹."]}, "run_times": {"this_calculation": ["VASP, AM05 forces in one displaced cell for Γ phonons, 4 runs (2 atoms): from 22 s (9×9×9 k-mesh) to 37 s (14×14×14 k-mesh) on 16 vCPUs, summing to 2.0 min."]}}